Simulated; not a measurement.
{"formula": "CsLa(SeO3)2", "space_group": "C2/c", "property": "effective masses", "method": {"name": "r²SCAN without spin–orbit coupling or phonons, as the bare bands' conductivity masses, averaged over each edge's carriers at 300 K", "program": "The DFT code and BoltzTraP2 26.3.1", "known_error": "We have no test on bands as narrow as its holes', whose masses depend strongly on the functional, and whose real carriers often hop as small polarons, while in our tests the electrons' masses of 12 semiconductors were 8% off HSE06's."}, "notes": ["A carrier's mass is the harmonic mean over directions.", "The distance to the next band is the least at one k-point, among the states within 0.1 eV of the edge.", "Coordinates of k are in the reciprocal axes of the conventional cell.", "The remaining notes are on the crystal's structure and ground state.", "The gap in r²SCAN is typically 20 to 30% too narrow, by our tests."], "structure": {"cell": {"a": 9.014, "b": 10.922, "c": 8.014, "beta": 109.08}, "sites": [["Cs", "4e", 0, 0.1625, 0.25], ["La", "4e", 0, 0.5607, 0.25], ["Se", "8f", 0.2067, 0.1191, 0.8025], ["O", "8f", 0.0967, 0.3909, 0.0694], ["O", "8f", 0.1788, 0.2681, 0.7444], ["O", "8f", 0.2282, 0.047, 0.6248]], "relaxed_in": "r²SCAN", "starting_structure": "a calculated one from the Alexandria database"}, "values": {"electron_mass_mₑ": 2.6, "electron_masses_by_direction_mₑ": {"at 16° from the normal to the bc plane": 1.2, "at 16° from c": 4.4, "along b": 9.6}, "electron_density_of_states_mass_mₑ": 5.9, "effective_density_of_conduction_states_at_300_K_per_cm3": 3.6e+20, "conduction_bottom_at": "near k = (0.4, 0.32, −0.39)", "distance_to_the_next_conduction_band_eV": 0.12, "hole_mass_mₑ": 4.3, "hole_masses_by_direction_mₑ": {"at 6° from a": 1.9, "along b": 7.6, "at 6° from the normal to the ab plane": 24}, "hole_density_of_states_mass_mₑ": 5.4, "effective_density_of_valence_states_at_300_K_per_cm3": 3.2e+20, "valence_top_at": "zone-boundary point k = (0, 1, 0)", "distance_to_the_next_valence_band_eV": 0.0}, "ground_state": {"method": "r²SCAN", "program": "dft", "energy_above_hull_meV_per_atom": 0, "magnetic_order": "none"}, "run_times": {"this_property": ["r²SCAN single point with band energies, 5 runs (20 atoms, 30 k-points): from 6 s (bands at 52 k-points) to 60 s (bands at 320 k-points) on 16 vCPUs, summing to 2.6 min.", "r²SCAN single point with band energies (20 atoms, 30 k-points, bands at 1 k-point): 12 s on 4 vCPUs (Intel Xeon).", "BoltzTraP2, band interpolation and Boltzmann transport (20 atoms, 8 bands, 572 irreducible k-points): 9 s on 4 vCPUs (AMD EPYC).", "Together these used 43 vCPU-minutes."]}}